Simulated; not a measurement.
{"formula": "ZnNiF5", "space_group": "C2/c", "property": "infrared spectrum", "method": {"name": "r²SCAN+U (U = 2.4 eV on Ni), from the harmonic vibrations at Γ and the Born charges, with those charges from Berry phases, and with the electronic permittivity in HSE06", "program": "dft", "known_error": "In our tests of r²SCAN on 200 measured infrared and Raman lines of 41 crystals, half of the frequencies were within 1.6% and nine in ten within 7%, soft ones worst, but no intensity was compared with a measurement; none of those tests was on a magnet."}, "notes": ["In our tests HSE06's electronic permittivity was 5% below the measured one in MnO, and 7 to 25% below PBEsol+U's in four oxides.", "By symmetry, the optical modes are 8Ag + 10Bg, seen in Raman spectra alone; and 10Au + 11Bu, seen in infrared spectra alone.", "Only a few kinds of bond are examined in naming a mode's motion, so it may also stretch others.", "The lines are at their harmonic, transverse frequencies. Stability away from Γ wasn't calculated. Intensities are areas, averaged over directions and for a mole of the formula as it's written. A relative one has the largest as 100, and is null where symmetry forbids the line. Brackets give the direction of the field that is absorbed. Only the main shares of the kinetic energy are given.", "The remaining notes are on the crystal's structure and ground state.", "In our tests on five chlorides and bromides, the gap in r²SCAN with a U was up to 1.5 eV too narrow. We have tested no fluoride, whose gap may be several eV too narrow.", "r²SCAN+U can choose the wrong magnetic order, or give one to a crystal that really has none."], "structure": {"cell": {"a": 8.379, "b": 5.846, "c": 7.504, "beta": 117.64}, "sites": [["Zn", "4e", 0, 0.4667, 0.25], ["Ni", "4a", 0, 0, 0], ["F", "4e", 0, 0.123, 0.25], ["F", "8f", 0.0352, 0.2993, 0.9596], ["F", "8f", 0.239, 0.0482, 0.64]], "relaxed_in": "r²SCAN+U (U = 2.4 eV on Ni)", "starting_structure": "a calculated one from the Materials Project"}, "values": {"infrared_active_lines": 21, "strongest_line_cm-1": 630, "its_intensity_km_per_mol": 581, "total_intensity_km_per_mol": 1797, "highest_polar_longitudinal_frequency_cm-1": 720, "lines": [{"frequency_cm-1": 34, "symmetry": "Bg", "relative_intensity": null, "raman_active": true, "kinetic_energy": "F 96%"}, {"frequency_cm-1": 64, "symmetry": "Bg", "relative_intensity": null, "raman_active": true, "kinetic_energy": "F 97%"}, {"frequency_cm-1": 77, "symmetry": "Bu (⊥ b)", "relative_intensity": 8, "raman_active": false, "kinetic_energy": "F 46%, Zn 34%, Ni 20%"}, {"frequency_cm-1": 92, "symmetry": "Ag", "relative_intensity": null, "raman_active": true, "kinetic_energy": "F 97%"}, {"frequency_cm-1": 110, "symmetry": "Bg", "relative_intensity": null, "raman_active": true, "kinetic_energy": "Zn 61%, F 39%"}, {"frequency_cm-1": 143, "symmetry": "Bu (⊥ b)", "relative_intensity": 6, "raman_active": false, "kinetic_energy": "F 52%, Zn 30%, Ni 18%"}, {"frequency_cm-1": 146, "symmetry": "Ag", "relative_intensity": null, "raman_active": true, "kinetic_energy": "F 89%"}, {"frequency_cm-1": 150, "symmetry": "Au (∥ b)", "relative_intensity": 0, "raman_active": false, "kinetic_energy": "F 80%, Ni 20%"}, {"frequency_cm-1": 170, "symmetry": "Au (∥ b)", "relative_intensity": 4, "raman_active": false, "kinetic_energy": "F 81%"}, {"frequency_cm-1": 173, "symmetry": "Ag", "relative_intensity": null, "raman_active": true, "kinetic_energy": "Zn 71%, F 29%"}, {"frequency_cm-1": 177, "symmetry": "Bu (⊥ b)", "relative_intensity": 0, "raman_active": false, "kinetic_energy": "F 99%"}, {"frequency_cm-1": 190, "symmetry": "Au (∥ b)", "relative_intensity": 15, "raman_active": false, "kinetic_energy": "F 57%, Zn 38%"}, {"frequency_cm-1": 213, "symmetry": "Bg", "relative_intensity": null, "raman_active": true, "kinetic_energy": "Zn 80%, F 20%"}, {"frequency_cm-1": 224, "symmetry": "Au (∥ b)", "relative_intensity": 0, "raman_active": false, "kinetic_energy": "F 70%, Ni 30%"}, {"frequency_cm-1": 226, "symmetry": "Bu (⊥ b)", "relative_intensity": 15, "raman_active": false, "kinetic_energy": "F 56%, Zn 33%"}, {"frequency_cm-1": 227, "symmetry": "Ag", "relative_intensity": null, "raman_active": true, "kinetic_energy": "F 96%"}, {"frequency_cm-1": 233, "symmetry": "Bg", "relative_intensity": null, "raman_active": true, "kinetic_energy": "F 69%, Zn 31%"}, {"frequency_cm-1": 250, "symmetry": "Bu (⊥ b)", "relative_intensity": 8, "raman_active": false, "kinetic_energy": "F 63%, Zn 19%, Ni 18%"}, {"frequency_cm-1": 259, "symmetry": "Bg", "relative_intensity": null, "raman_active": true, "kinetic_energy": "F 89%"}, {"frequency_cm-1": 262, "symmetry": "Bu (⊥ b)", "relative_intensity": 8, "raman_active": false, "kinetic_energy": "F 74%, Ni 25%"}, {"frequency_cm-1": 274, "symmetry": "Ag", "relative_intensity": null, "raman_active": true, "kinetic_energy": "F 98%"}, {"frequency_cm-1": 286, "symmetry": "Au (∥ b)", "relative_intensity": 0, "raman_active": false, "kinetic_energy": "F 60%, Ni 40%"}, {"frequency_cm-1": 300, "symmetry": "Bg", "relative_intensity": null, "raman_active": true, "kinetic_energy": "F 96%"}, {"frequency_cm-1": 313, "symmetry": "Au (∥ b)", "relative_intensity": 5, "raman_active": false, "kinetic_energy": "F 54%, Ni 38%"}, {"frequency_cm-1": 323, "symmetry": "Bu (⊥ b)", "relative_intensity": 23, "raman_active": false, "kinetic_energy": "F 59%, Ni 37%"}, {"frequency_cm-1": 353, "symmetry": "Bu (⊥ b)", "relative_intensity": 0, "raman_active": false, "kinetic_energy": "F 41%, Ni 41%, Zn 18%"}, {"frequency_cm-1": 355, "symmetry": "Ag", "relative_intensity": null, "raman_active": true, "kinetic_energy": "F 94%"}, {"frequency_cm-1": 361, "symmetry": "Au (∥ b)", "relative_intensity": 7, "raman_active": false, "kinetic_energy": "F 68%, Ni 18%"}, {"frequency_cm-1": 384, "symmetry": "Au (∥ b)", "relative_intensity": 8, "raman_active": false, "kinetic_energy": "F 53%, Ni 45%"}, {"frequency_cm-1": 418, "symmetry": "Bg", "relative_intensity": null, "raman_active": true, "kinetic_energy": "F 99%", "motion": "stretches Ni–F"}, {"frequency_cm-1": 431, "symmetry": "Ag", "relative_intensity": null, "raman_active": true, "kinetic_energy": "F 97%", "motion": "stretches Ni–F"}, {"frequency_cm-1": 438, "symmetry": "Bu (⊥ b)", "relative_intensity": 25, "raman_active": false, "kinetic_energy": "F 87%", "motion": "stretches Ni–F"}, {"frequency_cm-1": 468, "symmetry": "Bg", "relative_intensity": null, "raman_active": true, "kinetic_energy": "F 99%", "motion": "stretches Ni–F"}, {"frequency_cm-1": 566, "symmetry": "Bu (⊥ b)", "relative_intensity": 10, "raman_active": false, "kinetic_energy": "F 64%, Ni 35%", "motion": "stretches Ni–F"}, {"frequency_cm-1": 569, "symmetry": "Ag", "relative_intensity": null, "raman_active": true, "kinetic_energy": "F 100%", "motion": "stretches Ni–F"}, {"frequency_cm-1": 571, "symmetry": "Au (∥ b)", "relative_intensity": 56, "raman_active": false, "kinetic_energy": "F 61%, Ni 39%", "motion": "stretches Ni–F"}, {"frequency_cm-1": 581, "symmetry": "Bg", "relative_intensity": null, "raman_active": true, "kinetic_energy": "F 97%", "motion": "stretches Ni–F"}, {"frequency_cm-1": 630, "symmetry": "Bu (⊥ b)", "relative_intensity": 100, "raman_active": false, "kinetic_energy": "F 70%, Ni 29%", "motion": "stretches Ni–F"}, {"frequency_cm-1": 644, "symmetry": "Au (∥ b)", "relative_intensity": 9, "raman_active": false, "kinetic_energy": "F 71%, Ni 29%", "motion": "stretches Ni–F"}]}, "ground_state": {"method": "r²SCAN+U", "program": "dft", "energy_above_hull_meV_per_atom": 31, "magnetic_order": "antiferromagnetic"}, "notes_on_the_results": {"notes": ["The Born charges, as means over directions and each element's atoms, are 2.58 for Zn, 2.60 for Ni and −1.04 for F. A line's dipole needn't follow from the mean Born charges, since their principal values run from −2.07 to −0.40 for F."]}, "run_times": {"this_property": ["r²SCAN+U finite-difference Γ-point phonons with their ground state (28 atoms, 72 k-points, spin-polarised): 37 s on one H100 GPU.", "r²SCAN+U single point with Berry-phase polarisation (28 atoms, 175 k-points, spin-polarised): 51 s on 4 vCPUs (Intel Xeon 6975P-C).", "r²SCAN+U single point with Berry-phase polarisation, 2 runs (28 atoms, 175 k-points, spin-polarised): 7 s each on one H100 GPU.", "r²SCAN+U single point with Berry-phase polarisation, 19 runs (28 atoms, 175 k-points, spin-polarised): 65 s to 4.5 min each on 16 vCPUs, summing to 40 min.", "HSE06 single point (28 atoms, 30 k-points, spin-polarised): 16 min on 16 vCPUs (Intel Xeon).", "HSE06 DFPT permittivity and Born charges with their ground state (28 atoms, 30 k-points, further k-points of its own for the field's response, spin-polarised): 9.0 min on 32 vCPUs (Intel Xeon).", "Together these used 20 vCPU-hours and 51 s of an H100."]}}